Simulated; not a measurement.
{"molecule": "RuBr2(CO)2", "what": "The cross section and rate for the ionisation of dibromodicarbonylruthenium by electrons, with its polarisability, in the gas", "formula": "C2Br2O2Ru", "ligands": {"CO": "carbonyl"}, "about": "Each species is calculated as one molecule in vacuum, in its lowest form found. Molecules are chosen to fill series, and some have never been made.", "series": ["The ions of MBr2(CO)2, in the gas", "The ions of Ru(CO)2X2, in the gas", "The ions of RuBrₙ(CO)2, in the gas", "The ions of RuBr2(CO)ₙ, in the gas"], "method": {"structure": "The lowest form found of the neutral, a singlet, from starts that the learned potential OrbMol-v2 proposed. It was relaxed in ωB97X-D3(BJ), in PySCF.", "cross_section": "The binary-encounter-Bethe (BEB) model of Kim and Rudd (Phys. Rev. A 50, 3954), a formula with no fitted constant, on the binding and kinetic energies of Hartree–Fock orbitals from PySCF 2.15.1. Those are in def2-TZVP. The level with the largest share (88%) of the orbital that ωB97X-D3(BJ)'s ion lacks is moved to ωB97M-V's vertical ionisation energy, as is any that lies above that, and the others keep Hartree–Fock's energies, which are often too deep. The rates depend strongly on those levels, so they're rougher than the peak. It's the total over all the ions that a collision gives, but leaves out excitation followed by autoionisation. Orbitals of like energies are listed together. Atoms beyond Ne have that basis uncontracted, and SBKJC core potentials, after Huo and Kim (Chem. Phys. Lett. 319, 576). Ionisation from those cores is left out.", "on_G₀W₀'s_levels": "The same sum, on ωB97X-D3(BJ)'s orbitals in that basis, with their binding energies from PySCF's G₀W₀ (density-fitted, by analytic continuation), and with no level moved. Each estimates a band of the photoelectron spectrum, without spin–orbit coupling, though beyond about 20 eV a real band often breaks up into satellites. Levels that DFT puts deeper than 40 eV only keep DFT's energies, and are marked so. A level's make-up is Löwdin's, in the free atoms' orbitals.", "dipole_and_polarisability": "ωB97M-V without its VV10 term, in PySCF, with all electrons in x2c-TZVPPall and diffuse functions. The polarisability is the electronic part alone, from the dipole in small static fields."}, "checks_against_measurements": ["On 1 measured peak cross section of a transition metal's compound, BEB on Hartree–Fock's levels is off by 0.30 Å² (2.0%), but that is too few to judge. BEB on G₀W₀'s levels is off by 9.7%.", "The rates, and the cross sections away from the peak, aren't checked.", "On 23 measured first photoelectron bands of transition metals' compounds (mostly closed shells), G₀W₀ is off by a mean of 0.25 eV (2.6%) and at most 0.7 eV, which passes the limit of 5% that was set beforehand. Their deeper levels aren't checked.", "On 16 measured polarisabilities (of hydrides, halides, three metallocenes and OsO4), ωB97M-V is off by a mean of 0.31 Å³ (3.6%), which passes the limit of 6% that was set beforehand, as do its trends. It had no case like this one, so this counts as unchecked."], "vertical_ionisation_energy_eV": {"ωB97M-V": 9.29, "PBE0-D3(BJ)": 9.08, "r²SCAN-D4": 8.95, "B2GP-PLYP-D3(BJ)": 9.04, "CCSD(T)": 9.19}, "Hartree–Fock_orbitals_[binding_eV,kinetic_eV,electrons]": [[10.3, 29.6, 4, "moved to the ionisation energy"], [11.4, 17.7, 4], [11.5, 21.4, 2], [13.6, 25.6, 2], [14.2, 64.3, 2], [14.7, 56.3, 4], [18.6, 55.3, 2], [19.2, 52.0, 6], [20.0, 54.5, 4], [23.5, 68.4, 4], [27.3, 13.8, 4], [42.6, 77.9, 4], [63.1, 59.7, 6], [90.5, 37.2, 2], [311.5, 436.1, 4], [563.6, 794.5, 4]], "BEB_cross_section_Å²": {"10 eV": 0.235, "12 eV": 1.13, "15 eV": 3.3, "20 eV": 6.78, "30 eV": 11.9, "50 eV": 16.1, "70 eV": 17.1, "100 eV": 16.7, "200 eV": 13.4, "500 eV": 7.98, "1000 eV": 4.88}, "its_peak": {"eV": 74, "Å²": 17.1}, "BEB_rate_coefficient_for_Maxwellian_electrons_m³_per_s": {"kT = 2 eV": {"value": 5.9e-16, "with_the_methods'_highest_and_lowest_ionisation_energies": [5.9e-16, 6.9e-16]}, "kT = 3 eV": {"value": 4.3e-15, "with_the_methods'_highest_and_lowest_ionisation_energies": [4.3e-15, 4.8e-15]}, "kT = 5 eV": {"value": 2.6e-14, "with_the_methods'_highest_and_lowest_ionisation_energies": [2.6e-14, 2.7e-14]}, "kT = 10 eV": {"value": 1.2e-13, "with_the_methods'_highest_and_lowest_ionisation_energies": [1.2e-13, 1.3e-13]}}, "on_G₀W₀'s_levels": {"G₀W₀_levels_[binding_eV,kinetic_eV,electrons,make-up]": [[9.3, 35.5, 4, "74% Br 4p, 22% Ru 4d"], [10.8, 18.9, 4, "94% Br 4p"], [10.9, 22.6, 2, "89% Br 4p"], [11.9, 63.6, 2, "73% Ru 4d, 21% O 2p"], [12.2, 49.8, 2, "63% Ru 4d, 25% Br 4p"], [12.4, 48.2, 2, "59% Ru 4d, 29% Br 4p"], [12.8, 28.4, 2, "64% Br 4p, 26% Ru 4d"], [16.9, 55.4, 6, "55% O 2p, 27% C 2p"], [17.2, 51.4, 2, "57% O 2p, 33% C 2p"], [17.4, 61.1, 2, "36% O 2p, 24% Ru 4d"], [17.7, 51.9, 2, "50% O 2p, 34% C 2p"], [20.2, 66.4, 4, "37% O 2p, 26% C 2s"], [23.5, 14.2, 4, "92% Br 4s"], [36.0, 79.1, 4, "56% O 2s"], [55.7, 60.1, 6, "98% Ru 4p", "DFT's"], [79.1, 37.4, 2, "95% Ru 4s", "DFT's"], [284.6, 435.3, 4, "99% C 1s", "DFT's"], [526.5, 793.7, 4, "100% O 1s", "DFT's"]], "BEB_cross_section_Å²": {"10 eV": 0.195, "12 eV": 1.31, "15 eV": 4.04, "20 eV": 8.16, "30 eV": 14.1, "50 eV": 18.7, "70 eV": 19.6, "100 eV": 19.0, "200 eV": 15.2, "500 eV": 8.99, "1000 eV": 5.48}, "its_peak": {"eV": 72, "Å²": 19.6}, "BEB_rate_coefficient_for_Maxwellian_electrons_m³_per_s": {"kT = 2 eV": 6.8e-16, "kT = 3 eV": 5.1e-15, "kT = 5 eV": 3.1e-14, "kT = 10 eV": 1.5e-13}, "agreement": "Its first level, at 9.29 eV, is 1% below ωB97M-V's vertical ionisation energy without its spin–orbit shift. Its peak is 15% above that on Hartree–Fock's levels, and its rate at kT = 3 eV is 18% above theirs."}, "in_ωB97M-V": {"dipole_moment_D": 0.87, "mean_polarisability_Å³": 17.0}, "atoms_in_ωB97X-D3(BJ)_Å": "Ru 0.000 0.000 0.000; Br 0.128 0.307 2.381; Br -0.991 -0.804 -2.037; C 0.411 1.686 -0.524; O 0.676 2.740 -0.851; C 1.724 -0.457 -0.326; O 2.804 -0.736 -0.532", "run_times": ["ωB97X-D3(BJ) relaxations of a neutral species, with its vibrations, and its single points in four functionals and with spin–orbit coupling, and its ions at that structure, its Hartree–Fock orbitals and its dipole in small fields, in PySCF (7 atoms): 3,821 s on 8 vCPUs (AMD EPYC).", "a repeat of a neutral's Hartree–Fock orbitals, in PySCF (7 atoms): 14 s on 16 vCPUs (AMD EPYC).", "ωB97X-D3(BJ) single points of a neutral and its cation, with the neutral's Hartree–Fock orbitals and G0W0 levels, in PySCF (7 atoms): 163 s on 8 vCPUs (Intel Xeon)."]}